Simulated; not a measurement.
{"formula": "Rb2CuCl4", "space_group": "Cmce", "property": "the elastic constants, and the bulk, shear and Young's moduli", "method": {"name": "small strains, starting from the crystal as relaxed in optB86b-vdW", "program": "VASP 6.6.1", "run_in": "optB86b-vdW", "as_run": ["VASP strained the relaxed crystal, in optB86b-vdW."], "by_quantity": ["bulk modulus: optB86b-vdW, Hill's mean"], "in_general": "The cell is strained slightly along each independent direction, its atoms are relaxed, and the elastic constants are read from the stresses, in the ground state's own method and magnetic order. The moduli are Hill's means for a dense polycrystal at 0 K. They say how a perfect crystal gives at first, and nothing of when it yields or breaks. Our DFT code, VASP or ABINIT gives the forces and stresses, and our own scripts fit the constants to them. Outside our DFT code they also relax the atoms, and they correct VASP's stress for its cutoff."}, "notes": ["VASP strained the relaxed crystal, in optB86b-vdW."], "caution": "Some of these results are doubtful; see the notes after them.", "structure": {"cell": {"a": 15.687, "b": 7.019, "c": 7.019}, "sites": [["Rb", "8d", 0.3603, 0, 0], ["Cu", "4a", 0, 0, 0], ["Cl", "8d", 0.1524, 0, 0], ["Cl", "8f", 0, 0.2314, 0.2313]], "relaxed_in": "optB86b-vdW", "starting_structure": "a measured one from the Crystallography Open Database"}, "values": {"bulk_modulus_in_GPa": 18, "shear_modulus_in_GPa": 8, "Young's_modulus_in_GPa": 21}, "notes_on_the_results": {"notes": ["Elastic constants in GPa (atoms relaxed under strains of about 1%, x along a and y in the plane of a and b): C₁₁ = 46.6, C₁₂ = 13.6, C₁₃ = 13.5, C₂₂ = 30.0, C₂₃ = 5.0, C₃₃ = 29.4, C₄₄ = 14.4, C₅₅ = 4.0, C₆₆ = 4.0.", "A polycrystal, by Hill's mean: bulk modulus 17.9 GPa, shear modulus 8.1 GPa, Young's modulus 21.1 GPa, Poisson's ratio 0.30. The crystal is so anisotropic that the mean is only a rough guide, since Reuss's and Voigt's bounds put the shear modulus between 6.8 and 9.4 GPa."]}, "run_times": {"this_calculation": ["The learned potential PET-OMat, finite-difference Hessian to precondition DFT's relaxation, 7 runs (28 atoms): 12 to 13 s each on 4 vCPUs (AMD EPYC), summing to 90 s.", "VASP, optB86b-vdW relaxation in a fixed cell for the elastic constants, 7 runs (28 atoms, 256 k-points, spin-polarised): from 80 min (3 steps) to 3.1 h (4 steps) on 32 vCPUs, summing to 13 h.", "VASP, optB86b-vdW single point for the elastic constants (28 atoms, 256 k-points, spin-polarised): 30 min on 32 vCPUs (AMD EPYC).", "Together these used 432 vCPU-hours."]}}